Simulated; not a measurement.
{"formula": "Tl2UO2S2", "space_group": "C2/m", "property": "one free layer's structure and bands, and the energy to peel it off the crystal", "method": {"name": "r²SCAN+rVV10, with HSE06 for the gap that is marked so", "program": "dft", "known_error": "In our tests its exfoliation energies lay within the wide scatter of measurements for three crystals and 35% under the one measurement for a fourth, the gaps of 11 monolayers were on average a fifth narrower than tunnelling spectra give on a substrate (which itself narrows them), and the ionisation energies of three dichalcogenides were within 0.15 eV of the usual values on a substrate, so that with the narrow gaps their affinities came out 0.4 to 0.6 eV too large, while wide-gap BN's ionisation energy was 1.5 eV too small. Those tests were all without HSE06."}, "notes": ["Energies are for each Å² that the layer has in the crystal.", "Here k is in the reciprocal vectors of the layer's cell.", "The layer's other figures leave out spin–orbit coupling.", "The layer was relaxed with about 14 Å of vacuum between its images, keeping its symmetry, and wasn't tested for distortions or unstable vibrations. Its cell is converged to about 0.3% by its stress, with any steps made between relaxations in fixed cells.", "The space group and the ground state are the bulk crystal's, as are the sizes of the errors in the later notes, though their warnings about the method hold for the layer too.", "The remaining notes are on the crystal's structure and ground state.", "Without spin–orbit coupling, a narrow gap in r²SCAN+rVV10 of a compound of Sb, Te, Hg or Tl can be too wide as well as too narrow.", "With spin–orbit coupling a gap in r²SCAN+rVV10 is usually too narrow, so it needn't be nearer the real one than the gap without."], "caution": "Some of these results are doubtful; see the notes after them.", "structure": {"free_layer": {"layer_group_in_its_standard_setting": "c2/m11", "cell": {"a": 4.077, "b": 6.149, "gamma": 109.36}, "columns": ["element", "x", "y", "height_Å"], "atoms": [["Tl", 0.2285, 0.4571, -2.074], ["Tl", 0.7715, 0.5429, 2.074], ["U", 0.5, 0.0, 0.0], ["O", 0.6552, 0.3104, -0.434], ["O", 0.3448, 0.6896, 0.434], ["S", 0.9659, 0.9317, -1.71], ["S", 0.0341, 0.0683, 1.71]], "relaxed_in": "r²SCAN+rVV10"}, "bulk_crystal": {"cell": {"a": 12.053, "b": 4.08, "c": 7.61, "beta": 120.61}, "sites": [["Tl", "4i", 0.1708, 0, 0.6734], ["U", "2a", 0, 0, 0], ["O", "4i", 0.1673, 0, 0.0607], ["S", "4i", 0.4417, 0, 0.7301]], "relaxed_in": "r²SCAN+rVV10", "starting_structure": "a calculated one from the Alexandria database"}}, "values": {"exfoliation_energy_meV_per_Å2": 31.7, "exfoliation_energy_meV_per_atom": 111, "layer_band_gap_eV": 1.1, "layer_gap_is_direct": null, "layer_least_direct_gap_eV": 1.19, "layer_least_direct_gap_at": "k = (0, 0.5)", "layer_band_gap_hse06_eV": 1.99, "layer_band_gap_with_spin_orbit_eV": 0.84, "layer_ionisation_energy_eV": 5.09, "layer_electron_affinity_eV": 3.98, "layer_magnetic_order": "none", "layer_thickness_between_outermost_nuclei_Å": 4.15, "layer_strain_when_freed_percent": {"least": -3.7, "greatest": -0.1}, "layer_spacing_in_the_crystal_Å": 6.55, "shortest_contact_between_layers_Å": 3.34}, "ground_state": {"method": "r²SCAN+rVV10", "program": "dft", "energy_above_hull_meV_per_atom": 61, "magnetic_order": "none"}, "notes_on_the_results": {"notes": ["The layer's gap comes out indirect, with its valence top at k = (0, 0.5) and its conduction bottom at Γ, but by under 0.1 eV, too little for the method to settle.", "In HSE06, by the DFT code, at the same positions and without spin–orbit coupling, the layer's gap is 1.99 eV, indirect by 0.23 eV. Spin–orbit coupling, which is left out, may narrow this gap, as it does those of UO₃'s forms by 0.4 to 1.0 eV (Wei et al., 2025). Without it, HSE06's gaps for four of those are 0.3 to 1.3 eV wider than the measured ones. The crystal's gap in HSE06 is 1.87 eV.", "In the DFT code's r²SCAN+rVV10, the layer's gap is 0.84 eV with spin–orbit coupling and 1.10 eV without.", "The shortest contact between the crystal's layers is Tl–S, which may be partly a chemical bond, unlike those in the van der Waals crystals of our tests."]}, "run_times": {"this_property": ["r²SCAN+rVV10 single point, 11 runs (7 atoms): from 16 s (36 k-points, cell with vacuum) to 31 s (180 k-points) on 4 vCPUs (Intel Xeon), summing to 4.3 min.", "r²SCAN+rVV10 single point (7 atoms, 180 k-points): 12 s on 16 vCPUs (Intel Xeon).", "r²SCAN+rVV10 relaxation in a fixed cell, 6 runs (7 atoms, 36 k-points, cell with vacuum): from 5 s to 13 s (both of those: 6 steps) on 16 vCPUs, summing to 54 s.", "r²SCAN+rVV10 single point with band energies, 2 runs (7 atoms, bands at 47 k-points, cell with vacuum): 4 s (24 k-points) and 13 s (36 k-points) on 16 vCPUs.", "r²SCAN+rVV10 single point with band energies, 2 runs (7 atoms, bands at 24 k-points, cell with vacuum): 26 s (24 k-points) and 29 s (36 k-points) on 4 vCPUs (Intel Xeon).", "HSE06 single point with band energies (7 atoms, 54 k-points, bands at 4 k-points): 3.5 min on 32 vCPUs (Intel Xeon).", "HSE06 single point with band energies (7 atoms, 108 k-points, bands at 6 k-points): 90 s on 16 vCPUs (Intel Xeon).", "r²SCAN+rVV10+SOC single point with band energies, 2 runs (7 atoms, 15 k-points, cell with vacuum): 4 s (bands at 12 k-points) and 11 s (with a search for the band edges over many further k-points) on 16 vCPUs.", "Together these used 3.1 vCPU-hours."]}}